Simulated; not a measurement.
{"formula": "Sr2VMoO6", "space_group": "Cmme", "property": "magnetic ground state among collinear orders", "method": {"name": "r²SCAN+U (U = 1 eV on V and 2.7 eV on Mo)", "program": "our DFT code", "known_error": "On oxides and halides with a U in our tests, it told rightly whether a magnet has a net moment or is an antiferromagnet in 158 of 184, missed measured ordered moments by 0.3 μB on average, and gave an order to 10 of 11 that really have none. Its competing phases and elements may have used one too. Put on one zero, their energies agreed within 0.13 meV per atom in nine of ten, but about one magnetic run in fifty ended in another state."}, "notes": ["The moments are spins alone, and a site's is that within a sphere whose radius is about 0.4 of its atom's shortest bond. That holds only a third to three quarters of a 4d or 5d ion's spin.", "A label such as O2 counts that element's sites, in the structure's order.", "In r²SCAN+U, our DFT code puts Mo₂O₃, of which our lists have no measured sample, 0.2 eV per Mo below a mixture of Mo and MoO₂, with the metal at its fitted energy. VASP, whose U acts on other orbitals, puts it 0.1 eV above. So the energy of a reaction in which trivalent Mo changes its valence is unsure by a few tenths of an eV per Mo, which can bear on the energy above the hull.", "The gap in r²SCAN+U may be too narrow, but a U on Mo or W can also open a gap in a crystal that is really a metal.", "A U can give moments to a compound with one d electron that really has none, as it does the metal SrVO₃, and VO₂, whose ions really pair.", "With a U, an order of the d orbitals can distort a crystal far more than it really does."], "caution": "Some of these results are doubtful; see the notes after them.", "structure": {"cell": {"a": 7.884, "b": 7.928, "c": 7.79}, "sites": [["Sr", "8n", 0.2499, 0.25, 0.2309], ["V", "4c", 0, 0, 0], ["Mo", "4d", 0, 0, 0.5], ["O", "4a", 0.25, 0, 0], ["O", "4b", 0.25, 0, 0.5], ["O", "4g", 0, 0.25, 0.5328], ["O", "4g", 0, 0.25, 0.9793], ["O", "8m", 0, 0.0237, 0.2395]], "relaxed_in": "r²SCAN+U (U = 1 eV on V and 2.7 eV on Mo)", "starting_structure": "a calculated one from the Materials Project"}, "values": {"magnetic_order": "antiferromagnetic", "kind_of_order_is_decided_in_this_method": true, "net_moment_μB_per_formula_unit": 0.0, "site_moments_μB": {"V": [0.87, -0.87], "Mo": [0.97, -0.97], "O2": [0.05, -0.05]}, "list_of_orders": [{"order": "the ground state's order (spins opposed in none of the Mo–V pairs at 3.89 Å, half of the V–V pairs at 3.96 Å, half of the Mo–Mo pairs at 3.96 Å and all of the V–V pairs at 5.62 Å)", "energy_meV_per_magnetic_atom": -40}, {"order": "spins opposed in half of the Mo–V pairs at 3.89 Å, half of the V–V pairs at 3.96 Å, half of the Mo–Mo pairs at 3.96 Å and all of the V–V pairs at 5.62 Å", "energy_meV_per_magnetic_atom": -33}, {"order": "spins opposed in all of the Mo–V pairs at 3.89 Å, half of the V–V pairs at 3.96 Å, half of the Mo–Mo pairs at 3.96 Å and all of the V–V pairs at 5.62 Å", "energy_meV_per_magnetic_atom": -29}, {"order": "spins opposed in all of the Mo–V pairs at 3.89 Å, all of the V–V pairs at 3.96 Å, all of the Mo–Mo pairs at 3.96 Å and none of the V–V pairs at 5.62 Å", "energy_meV_per_magnetic_atom": -3.8}, {"order": "parallel spins", "energy_meV_per_magnetic_atom": 0}, {"order": "Mo opposed to V (spins opposed in all of the Mo–V pairs at 3.89 Å, none of the V–V pairs at 3.96 Å, none of the Mo–Mo pairs at 3.96 Å and none of the V–V pairs at 5.62 Å)", "energy_meV_per_magnetic_atom": 15.9}]}, "ground_state": {"method": "r²SCAN+U", "program": "our DFT code", "energy_above_hull_meV_per_atom": 19}, "notes_on_the_results": {"notes": ["By their coarse meshes of k-points, the list's energies can be several meV off.", "The crystal's relaxation began in space group Pmna with 20 atoms in the primitive cell, and didn't keep that symmetry.", "Another structure of this formula, one built by analogy with a form of Sr₂MnMoO₆, in space group I4/m, lies 12 meV per atom below the crystal.", "The lowest calculated mixture of competing phases rests on the fitted energy of Mo, with which that metal's compounds are usually off by 0.1 eV for each of its atoms, and seldom by over 0.3. Alloys and other metal-rich compounds of Mo are left out in r²SCAN+U, and one of them might lower the mixture.", "Spins are parallel out to 3.94 Å, and opposed in all of the Mo–Mo pairs at 3.96 Å and in all of the V–V pairs at 3.96 Å. The spins form alternating (010) layers, 4.0 Å apart. The pairs that O bridges at over 140° are Mo–O–V at 3.89 Å (169°), all parallel; Mo–O–Mo at 3.94 Å (180°) and 3.96 Å (165°), half opposed; and V–O–V at 3.94 Å (180°) and 3.96 Å (171°), half opposed.", "This is the lowest state found from 19 collinear starts. The list's distances and energies, per V or Mo atom, are from rougher runs with fewer k-points, on the structure relaxed from parallel spins. With the two compared states relaxed and with the full k-points, this state lies 56 meV per V or Mo atom below parallel spins. The list leaves out further states, from −23 up. In the list, the states at −3.8 and +15.9 are metals.", "The electrons with a U may settle in several states, and this is the lowest that a search found in this cell. The orbitals with a U have less symmetry than the starting structure, and the atoms were free to follow."]}}